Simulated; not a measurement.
{"formula": "ScZr2Pd2", "space_group": "P4/mbm", "property": "electric field gradients and quadrupole couplings", "method": {"name": "r²SCAN", "program": "our DFT code", "known_error": "In our tests on 74 crystals, 83 quadrupole couplings of various elements lay typically 10% from the measured ones, and within 25% four times in five, though small ones can be far off."}, "notes": ["The gradients are for atoms at rest. Vzz is the tensor's principal value of largest size. A coupling is the size of eQVzz/h, for the isotope's tabulated quadrupole moment Q (Stone, IAEA, INDC(NDS)-0833, 2021).", "The gradient at Pd is what is left of large parts that cancel. In our repeats of gradients over 0.3 × 10²¹ V/m² that passed our other checks, our DFT code's and VASP's sizes differed by over a quarter at 3 of 36 sites of Pd and 12 of 55 of Pt."], "caution": "Some of these results are doubtful; see the notes after them.", "structure": {"cell": {"a": 7.661, "c": 3.378}, "sites": [["Sc", "2a", 0, 0, 0], ["Zr", "4h", 0.1705, 0.6705, 0.5], ["Pd", "4g", 0.3719, 0.8719, 0]], "relaxed_in": "r²SCAN", "starting_structure": "a calculated one from the Alexandria database"}, "values": {"sites": {"Sc": {"Vzz_1e21_V_per_m2": 2.83, "asymmetry": 0.0, "Vzz_axis": "along c", "isotope": "45Sc", "quadrupole_coupling_size_MHz": 15.1, "highest_NQR_line_MHz": 3.23}, "Zr": {"Vzz_1e21_V_per_m2": 3.4, "asymmetry": 0.41, "isotope": "91Zr", "quadrupole_coupling_size_MHz": 14.5, "highest_NQR_line_MHz": 4.21}, "Pd": {"Vzz_1e21_V_per_m2": 12.5, "asymmetry": 0.06, "isotope": "105Pd", "quadrupole_coupling_size_MHz": 199, "highest_NQR_line_MHz": 59.8}}}, "ground_state": {"method": "r²SCAN", "program": "our DFT code", "energy_above_hull_meV_per_atom": 87, "magnetic_order": "none"}, "notes_on_the_results": {"notes": ["At Zr and Pd, a coarser mesh of k-points may change the gradient by up to a quarter, or by 0.04 × 10²¹ V/m² where it is small."]}, "run_times": {"this_property": ["Our DFT code, r²SCAN single point with electric field gradients, 2 runs (10 atoms): 13 s (980 k-points) and 22 s (2,106 k-points) on 16 vCPUs (Intel Xeon)."]}}